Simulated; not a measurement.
{"formula": "Ag2GaAlS4", "space_group": "I-4", "property": "point defect", "of": {"defect": "Ga on Al's site"}, "method": {"name": "r²SCAN supercell at one k-point, searched from several starting structures in PBEsol, corrected for its size, and set against HSE06's band edges", "program": "VASP 6.6.1, with our DFT code for the band edges and the permittivity, and pydefect 0.10.1 for the correction", "known_error": "This sort of defect wasn't checked systematically, but donors' levels deeper than 0.1 eV were 0.4 eV from measured ones on average, and anion vacancies' 0.6 eV; formation energies were 0.5 eV off for Schottky and Frenkel pairs, nearly all in halides, and a like calculation of neutral oxygen vacancies was 0.8 eV off."}, "notes": ["Charges from +2 to −2 were calculated, in a supercell of 48 atoms whose images lie 10.5 Å apart. There, at one mean-value k-point, away from Γ, VASP relaxed 15 defect structures with PBEsol, and then, with r²SCAN, the best at each charge that the defect held. A relaxation stops, often at its first step in the second functional, once it is predicted to gain under 4 meV more in the first or 8 meV in the second, and that gain is counted. One that runs out of steps may have up to 50 meV left. The size correction (after Kumagai and Oba) uses a static permittivity of 8.2 to 8.3 by axis.", "The remaining notes are on the crystal's structure and ground state.", "r²SCAN puts Cu's and Ag's filled d levels too high, so such a compound's gap is typically 0.6 to 1.1 eV too narrow, and can close."], "caution": "Some of these results are doubtful; see the notes after them.", "values": {"host_band_gap_eV": 2.71, "stable_charges": [0], "transition_levels": [], "formation_energy_with_fermi_level_at_valence_band_top_eV": {"0": 0.01, "-1": 3.54}, "formation_energy_with_fermi_level_in_mid_gap_eV": 0.01, "growth_for_these_energies": {"favours_the_defect": "most", "chemical_potentials_from_elements_at_0_K_eV": {"Ga": -0.52, "Al": -1.64}, "in_equilibrium_with": ["solid AgGaS₂ from the Materials Project"]}}, "structure": {"cell": {"a": 5.745, "c": 10.36}, "sites": [["Ag", "2a", 0, 0, 0], ["Ag", "2c", 0, 0.5, 0.25], ["Ga", "2b", 0, 0, 0.5], ["Al", "2d", 0, 0.5, 0.75], ["S", "8g", 0.2078, 0.2514, 0.6262]], "relaxed_in": "r²SCAN", "starting_structure": "a calculated one from the Open Quantum Materials Database"}, "ground_state": {"method": "r²SCAN", "program": "our DFT code", "energy_above_hull_meV_per_atom": 1, "magnetic_order": "none"}, "notes_on_the_results": {"notes": ["Aligned by the mean electrostatic potential, HSE06's valence-band top lies 0.52 eV below r²SCAN's, and its conduction-band bottom 0.17 eV above r²SCAN's, whose gap is 2.02 eV with the supercell's settings. Unless it is said below, a deep level stays put while those edges move, so its depth changes by that edge's shift.", "The defect is neutral at every Fermi level, with no level in the gap.", "At a charge of 0, it has 4 S at 2.29 Å, where Al had 4 S at 2.26 Å.", "These energies put the crystal 1 meV per atom above its competing phases of other formulas, which is within the functional's error, so it is taken as level with them, which narrows the chemical potentials' range or fixes them.", "With the Fermi level at the valence-band top, the formation energy is 1.17 eV at a charge of +2 and 6.98 eV at −2. By these runs those charges are never stable, and in a larger cell the defect may not keep them.", "At a charge of −1, where it isn't stable, the last carriers may be the band's own, which only so small a cell holds near the defect. An electron that might trap itself beside it wasn't sought. Only the nearest neighbours are listed, so longer bonds may be left out. HSE06 often makes so wide a gap too narrow, by a few tenths of an eV or, in the widest, by over 2 eV, so levels may lie further from one edge or both than is given, and one just inside the true gap may be missed. The edges' error also passes into the formation energies of charged states, and of those with a shallow or localised carrier."]}, "run_times": {"this_property": ["Our DFT code, r²SCAN single point (8 atoms, 4×4×4 k-mesh): 5 s on 4 vCPUs (Intel Xeon 6975P-C).", "Our DFT code, HSE06 single point with band energies (8 atoms, 4×4×4 k-mesh, bands at 2 k-points): 46 s on 16 vCPUs (AMD EPYC).", "Our DFT code, r²SCAN single point with band energies (8 atoms, 5×5×5 k-mesh, bands at 4 k-points): 10 s on 4 vCPUs (AMD EPYC).", "Our DFT code, r²SCAN DFPT Γ-point phonons, permittivity and Born charges with their ground state (8 atoms, 5×5×5 k-mesh, further k-points of its own for the field's response): 37 s on 16 vCPUs (AMD EPYC).", "pydefect, finite-size charge corrections, 16 runs: 2 s each on 4 vCPUs, summing to 32 s.", "Its runs, timed or not, include those on the perfect crystal, and any on an element, but not those behind its hull of competing phases."]}}